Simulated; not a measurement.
{"formula": "IrIn6", "space_group": "P4/mmm", "property": "electric field gradients and quadrupole couplings", "method": {"name": "r²SCAN", "program": "dft", "known_error": "These runs use's own PAW data, which differ from the ground state's."}, "notes": ["The gradients are for atoms at rest. Vzz is the tensor's principal value of largest size. A coupling is the size of eQVzz/h, for the isotope's tabulated quadrupole moment Q (Stone, IAEA, INDC(NDS)-0833, 2021). A site's number counts its element's sites in the structure's order.", "Spin–orbit coupling is left out, which can move the gradients at and beside Ir and In. In our tests it moved some heavy elements' by next to nothing, and Bi's in Bi₂Se₃ by over half."], "caution": "Some of these results are doubtful; see the notes after them.", "structure": {"cell": {"a": 4.58, "c": 8.04}, "sites": [["Ir", "1a", 0, 0, 0], ["In", "1b", 0, 0, 0.5], ["In", "1d", 0.5, 0.5, 0.5], ["In", "4i", 0, 0.5, 0.1926]], "relaxed_in": "r²SCAN", "starting_structure": "a calculated one from the Alexandria database"}, "values": {"sites": {"Ir": {"Vzz_1e21_V_per_m2": 1.54, "asymmetry": 0.0, "Vzz_axis": "along c", "isotope": "191Ir", "quadrupole_coupling_size_MHz": 30.3, "highest_NQR_line_MHz": 15.1}, "In1": {"Vzz_1e21_V_per_m2": 10.3, "asymmetry": 0.0, "isotope": "115In", "quadrupole_coupling_size_MHz": 193, "highest_NQR_line_MHz": 32.1}, "In2": {"Vzz_1e21_V_per_m2": -4.96, "asymmetry": 0.0, "isotope": "115In", "quadrupole_coupling_size_MHz": 92.6, "highest_NQR_line_MHz": 15.4}, "In3": {"Vzz_1e21_V_per_m2": -16.5, "asymmetry": 0.91, "isotope": "115In", "quadrupole_coupling_size_MHz": 309, "highest_NQR_line_MHz": 47.8}}}, "ground_state": {"method": "r²SCAN", "program": "dft", "energy_above_hull_meV_per_atom": 84, "magnetic_order": "none"}, "notes_on_the_results": {"notes": ["By Löwdin's projections in the DFT code, Ir's d orbitals hold 8.27 electrons, and dxy + dx²−y² − (dxz + dyz)/2 − dz² is −0.04, with z along the axis of Vzz. These counts move charge from anions to cations, so they compare only between sites with like neighbours, and to about 0.03 electron. A positive imbalance makes Vzz more positive, but uneven p orbitals, which aren't counted, often outweigh it.", "The gradient at Ir is less sure than the known error says.", "At In1, In2 and In3, a coarser mesh of k-points may change the gradient by up to a quarter, or by 0.04 × 10²¹ V/m² where it is small.", "Where the asymmetry is near 1, Vzz's sign and axis say little."]}, "run_times": {"this_property": ["r²SCAN single point with electric field gradients (7 atoms, 2,268 k-points): 74 s on 4 vCPUs (Intel Xeon).", "r²SCAN single point with electric field gradients on a coarser k-mesh as a check (7 atoms, 1,152 k-points): 21 s on 4 vCPUs (Intel Xeon).", "r²SCAN single point (7 atoms, 512 k-points): 16 s on 4 vCPUs (AMD EPYC).", "Together these used 7.4 vCPU-minutes."]}}